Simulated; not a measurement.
{"formula": "ZrInGa2", "space_group": "P4/mmm", "property": "electric field gradients and quadrupole couplings", "method": {"name": "r²SCAN", "program": "dft", "known_error": "In our tests on 74 crystals, 83 quadrupole couplings of various elements lay typically 10% from the measured ones, and within 25% four times in five, though small ones can be far off."}, "notes": ["The gradients are for atoms at rest. Vzz is the tensor's principal value of largest size. A coupling is the size of eQVzz/h, for the isotope's tabulated quadrupole moment Q (Stone, IAEA, INDC(NDS)-0833, 2021).", "Spin–orbit coupling is left out, which can move the gradients at and beside In. In our tests it moved some heavy elements' by next to nothing, and Bi's in Bi₂Se₃ by over half."], "caution": "Some of these results are doubtful; see the notes after them.", "values": {"sites": {"Zr": {"Vzz_1e21_V_per_m2": -1.99, "asymmetry": 0.0, "isotope": "91Zr", "quadrupole_coupling_size_MHz": 8.48, "highest_NQR_line_MHz": 2.54}, "In": {"Vzz_1e21_V_per_m2": 11.1, "asymmetry": 0.0, "isotope": "115In", "quadrupole_coupling_size_MHz": 207, "highest_NQR_line_MHz": 34.5}, "Ga": {"Vzz_1e21_V_per_m2": 7.45, "asymmetry": 0.19, "Vzz_axis": "at right angles to c", "isotope": "69Ga", "quadrupole_coupling_size_MHz": 30.8, "highest_NQR_line_MHz": 15.5}}}, "structure": {"cell": {"a": 4.331, "c": 4.029}, "sites": [["Zr", "1a", 0, 0, 0], ["In", "1c", 0.5, 0.5, 0], ["Ga", "2e", 0, 0.5, 0.5]], "relaxed_in": "r²SCAN", "starting_structure": "a calculated one from the Alexandria database"}, "ground_state": {"method": "r²SCAN", "program": "dft", "energy_above_hull_meV_per_atom": 99, "magnetic_order": "none"}, "notes_on_the_results": {"notes": ["By Löwdin's projections, Ga's p orbital along the axis of Vzz holds 0.59 electrons, and the two across it 0.76 each on average. These counts move charge from anions to cations, so they compare only between sites with like neighbours, and to about 0.03 electron. In our tests an imbalance of under 0.2 electron followed the gradient poorly.", "At Zr and In, a coarser mesh of k-points may change the gradient by up to a quarter, or by 0.04 × 10²¹ V/m² where it is small."]}, "run_times": {"this_property": ["r²SCAN single point with electric field gradients (4 atoms, 12,844 k-points): 13 s on 16 vCPUs (AMD EPYC).", "r²SCAN single point with electric field gradients (4 atoms, 5,096 k-points): 20 s on 4 vCPUs (AMD EPYC).", "r²SCAN single point (4 atoms, 2,662 k-points): 14 s on 4 vCPUs (AMD EPYC).", "Together these used 5.7 vCPU-minutes."]}}